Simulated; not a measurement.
{"material": "amorphous SiO₂/largely crystalline HfO₂ with an oxide layer of 75% Ge and 25% Sc", "family": "dipole layers between amorphous silica and largely crystalline hafnia", "design": {"dopant": "Ge", "codopant": "Sc", "share": 25}, "added_cations_1e14_per_cm2": {"Ge": 5.44, "Sc": 1.81}, "method": "Learned potentials made this structure. NEP89 quenched the two films, and PET-MAD relaxed them, and then, with every mass set to 25 u, melted the middle of the stack at 5000 K, held it at 3200 K for 4.5 ps, cooled it to 1400 K in 9 ps and then to 100 K, and relaxed it. r²SCAN at 500 eV (PAW, Γ point, dipole correction) then relaxed it for up to 12 steps, towards 0.12 eV/Å. Atoms tagged 0 stayed where the potentials put them, and those tagged 2 moved as one body. The undoped stacks' and crystalline oxides' values were calculated beforehand in the DFT code, with the same PAW files. A threshold shift is the vacuum step of a blank, which is the same stack with a layer of HfO₂, less this stack's.", "check_against_measurements": "This method missed its check: for six elements, differences between mean shifts were 0.32 V off, where 0.25 was allowed and predicting no change gives 0.44. That supports a large change's direction, and not its size. The other quantities are unchecked. No measured shift was compared for Ge. Measured with Sc alone, in other stacks: −0.05 V for a whole film of its oxide, with fixed charge taken out (Adachi et al., ECS Transactions 11(4), 157, 2007).", "limits": "There is no silicon channel, gate metal or fixed charge, and the layer was put at the interface by hand. The potentials have no explicit long-range electrostatics. PET-MAD's energies favour large dipoles more than r²SCAN's do, so it probably exaggerates differences between layers. The slab's free faces can set its gap. The melt's height is fixed by an assumed volume for each oxide, which the added thickness mostly repeats.", "note": "This is one small glass. Its step scatters from glass to glass by 0.6 to 1.2 V, depending on the layer, so only the mean of many is a prediction. A state's shares are as the DFT code divides it among the atoms, and another division would give other shares.", "zero_of_the_shifts": "The blank only adds HfO₂ to HfO₂, which should shift nothing, yet its vacuum step lies 0.26 ± 0.05 V from that of the stack with no layer, for an unknown cause. So the zero of these shifts is unsure by about that much, and those from the blank were mostly more negative than the measured ones. This layer's mean shift is negative from the blank and positive from the stack with no layer, so the calculation doesn't show which way it moves a threshold.", "threshold_shift_of_all_cells_V": {"mean": -0.176, "standard_error": 0.079, "cells": 125, "mean_from_the_stack_with_no_layer": 0.093}, "r2SCAN": {"vacuum_step_hafnia_less_silica_eV": -1.017, "slab_gap_eV": 4.145, "highest_filled_state_shares": {"Si": 0.0, "O": 0.94, "Hf": 0.06, "Ge": 0.0, "Sc": 0.0}, "lowest_empty_state_shares": {"Si": 0.02, "O": 0.59, "Hf": 0.19, "Ge": 0.15, "Sc": 0.04}, "threshold_shift_V": -0.51, "largest_force_left_eV_per_angstrom": 0.385, "dopants": {"Ge": {"effective_coordination_number": 4.37, "oxygen_bond_angstrom": 1.788, "share_of_its_oxygens_on_Si": 0.23, "share_of_its_oxygens_on_Hf": 0.73}, "Sc": {"effective_coordination_number": 4.14, "oxygen_bond_angstrom": 2.009, "share_of_its_oxygens_on_Si": 0.38, "share_of_its_oxygens_on_Hf": 0.62}}, "Si_O_Si_bridges": 44, "oxygens_on_one_Si": 8, "O_O_bonds": 0}, "structure_from_the_learned_potentials": {"cell_angstrom": [10.5, 10.5, 29.0], "elements": "Si Si O O Si O Si O Si Si O O O O O O Si O O Si O O Si O O O O O Si O O O O Si O O Si Si O O Si O Si Si O O Si Si O O O O O O Si O O O O O O O Si O O Si O Si Si O O Si O O O Hf Hf O Hf Hf O Hf Hf O O O O O O Hf O O O O O O O O O Hf Hf O O O Hf Hf O O O Hf O O O O Hf O Hf O O Hf Hf O Hf Hf Hf Hf O O O O O Hf O Hf O O O O O Hf O O O Hf Ge O O O O O O O O Sc O O Ge Sc O O O Ge O Ge Ge O Ge", "tags": "10101111000111100010000110110000000110011110001110101001110001100001000111221222111212212211122122212112111212222121112212112121112222112121112211111111111111111111111", "positions_angstrom": [[0.275, 3.868, 11.969], [3.743, 7.962, 6.171], [10.242, 7.576, 12.677], [6.683, 7.696, 8.066], [9.013, 6.498, 12.066], [1.138, 7.647, 9.557], [5.527, 9.687, 12.284], [2.707, 5.608, 9.206], [7.82, 4.75, 7.224], [2.595, 2.684, 7.5], [5.491, 1.182, 6.337], [2.519, 7.329, 13.593], [4.491, 5.908, 12.498], [4.861, 0.527, 12.902], [5.893, 10.01, 10.694], [7.615, 5.301, 8.742], [2.109, 6.927, 8.48], [10.08, 1.79, 8.337], [6.116, 6.535, 10.524], [6.416, 6.373, 8.95], [4.412, 10.348, 8.299], [3.906, 3.559, 7.82], [4.159, 0.345, 6.763], [7.963, 0.475, 15.458], [6.582, 9.257, 13.45], [9.396, 4.462, 7.061], [4.656, 3.044, 12.857], [4.296, 1.494, 10.536], [6.806, 7.455, 6.454], [1.114, 6.364, 7.348], [6.284, 1.548, 8.834], [2.072, 2.208, 8.937], [2.573, 7.153, 5.319], [4.028, 4.717, 8.94], [5.128, 5.672, 8.288], [0.227, 3.555, 10.35], [10.032, 7.958, 9.614], [6.64, 1.864, 7.268], [7.368, 5.939, 6.199], [1.566, 4.591, 12.585], [1.047, 1.16, 12.183], [4.475, 8.479, 12.282], [10.203, 9.206, 12.23], [9.496, 8.738, 6.526], [3.752, 9.564, 5.871], [1.523, 3.654, 6.827], [4.092, 1.729, 12.132], [0.582, 2.173, 9.542], [4.616, 4.312, 10.385], [0.493, 5.216, 5.131], [6.672, 4.454, 12.049], [6.892, 3.44, 6.991], [0.077, 2.388, 12.667], [9.544, 8.254, 8.087], [1.056, 6.641, 5.756], [9.128, 6.84, 10.456], [9.933, 9.211, 10.636], [0.68, 0.991, 10.619], [3.296, 7.754, 7.735], [2.926, 1.389, 6.61], [8.011, 1.134, 6.871], [3.512, 4.796, 16.444], [4.059, 7.261, 13.254], [10.473, 7.84, 5.574], [5.292, 7.533, 5.838], [9.605, 1.288, 6.843], [10.063, 10.273, 6.461], [5.225, 0.552, 9.582], [0.107, 3.94, 6.123], [7.954, 8.522, 5.984], [10.096, 2.412, 5.734], [5.465, 5.29, 11.38], [3.227, 2.168, 19.673], [3.921, 9.679, 15.43], [1.913, 4.032, 22.052], [8.633, 0.531, 23.434], [7.116, 2.513, 18.578], [4.632, 7.537, 21.858], [3.386, 0.533, 23.443], [6.047, 2.283, 22.333], [8.755, 9.398, 19.443], [4.181, 1.007, 16.137], [4.276, 3.797, 19.786], [9.884, 4.035, 21.848], [2.441, 1.787, 16.203], [9.883, 0.534, 21.852], [4.682, 2.287, 23.81], [0.948, 6.149, 15.719], [4.632, 0.537, 21.856], [0.8, 5.783, 22.334], [3.158, 5.599, 19.3], [8.37, 7.151, 18.357], [8.723, 2.23, 19.73], [9.881, 7.534, 21.849], [1.912, 7.535, 22.054], [5.3, 3.544, 18.052], [9.93, 2.286, 23.808], [7.49, 9.284, 23.858], [7.49, 5.779, 23.863], [7.1, 6.706, 15.008], [6.047, 9.283, 22.336], [5.798, 2.317, 20.211], [0.627, 7.279, 18.048], [2.24, 2.284, 23.869], [10.045, 7.704, 19.675], [9.988, 0.583, 19.716], [0.74, 4.154, 17.977], [2.241, 9.284, 23.868], [0.6, 9.335, 20.241], [3.385, 7.534, 23.445], [7.162, 0.533, 22.042], [4.632, 4.041, 21.858], [1.912, 0.534, 22.055], [7.255, 0.652, 18.046], [0.8, 2.283, 22.337], [5.923, 9.647, 20.155], [7.005, 9.275, 18.481], [5.795, 5.534, 20.109], [9.932, 9.28, 23.808], [8.636, 7.53, 23.435], [9.981, 3.955, 19.725], [7.489, 2.281, 23.857], [4.189, 0.38, 19.811], [2.124, 5.854, 17.394], [0.799, 9.283, 22.337], [0.756, 2.416, 16.873], [7.162, 4.033, 22.043], [3.293, 9.112, 19.819], [0.606, 2.324, 20.266], [5.228, 2.618, 15.555], [7.159, 7.531, 22.05], [3.385, 4.033, 23.444], [9.931, 5.781, 23.805], [8.635, 4.031, 23.433], [0.202, 5.799, 20.244], [10.018, 2.492, 15.388], [4.682, 5.784, 23.82], [7.589, 2.583, 13.784], [2.239, 5.784, 23.864], [4.163, 7.373, 19.689], [6.004, 4.845, 14.725], [8.058, 4.56, 19.014], [4.684, 9.286, 23.814], [6.045, 5.781, 22.341], [5.21, 4.255, 16.358], [8.624, 8.293, 15.233], [9.632, 5.018, 12.365], [2.534, 1.664, 12.472], [7.684, 3.047, 16.715], [3.551, 7.475, 17.391], [0.96, 10.114, 12.714], [8.598, 5.753, 15.716], [0.105, 0.926, 17.882], [1.082, 6.121, 13.7], [8.993, 9.992, 12.921], [6.315, 8.461, 16.464], [6.943, 5.958, 18.648], [9.749, 7.042, 16.5], [5.907, 7.526, 18.818], [4.89, 7.236, 14.7], [7.766, 6.749, 13.043], [8.039, 9.69, 14.328], [4.661, 0.33, 17.884], [6.194, 3.572, 13.509], [4.575, 8.257, 16.172], [6.218, 5.697, 16.99], [8.3, 2.211, 15.347]]}, "structure_after_r2SCAN": {"cell_angstrom": [10.5, 10.5, 29.0], "elements": "Si Si O O Si O Si O Si Si O O O O O O Si O O Si O O Si O O O O O Si O O O O Si O O Si Si O O Si O Si Si O O Si Si O O O O O O Si O O O O O O O Si O O Si O Si Si O O Si O O O Hf Hf O Hf Hf O Hf Hf O O O O O O Hf O O O O O O O O O Hf Hf O O O Hf Hf O O O Hf O O O O Hf O Hf O O Hf Hf O Hf Hf Hf Hf O O O O O Hf O Hf O O O O O Hf O O O Hf Ge O O O O O O O O Sc O O Ge Sc O O O Ge O Ge Ge O Ge", "tags": "10101111000111100010000110110000000110011110001110101001110001100001000111221222111212212211122122212112111212222121112212112121112222112121112211111111111111111111111", "positions_angstrom": [[0.298, 3.839, 11.915], [3.743, 7.962, 6.171], [10.191, 7.604, 12.645], [6.683, 7.696, 8.066], [9.026, 6.491, 11.997], [1.163, 7.693, 9.545], [5.519, 9.642, 12.195], [2.706, 5.61, 9.212], [7.82, 4.75, 7.224], [2.595, 2.684, 7.5], [5.491, 1.182, 6.337], [2.458, 7.377, 13.386], [4.433, 5.884, 12.388], [4.921, 0.495, 12.883], [5.941, 10.006, 10.64], [7.615, 5.301, 8.742], [2.109, 6.927, 8.48], [10.08, 1.79, 8.337], [6.12, 6.513, 10.519], [6.416, 6.373, 8.95], [4.412, 10.348, 8.299], [3.906, 3.559, 7.82], [4.159, 0.345, 6.763], [7.596, 0.532, 15.266], [6.556, 9.122, 13.337], [9.396, 4.462, 7.061], [4.671, 3.012, 12.734], [4.251, 1.412, 10.515], [6.806, 7.455, 6.454], [1.114, 6.364, 7.348], [6.284, 1.548, 8.834], [2.072, 2.208, 8.937], [2.573, 7.153, 5.319], [4.028, 4.717, 8.94], [5.128, 5.672, 8.288], [0.184, 3.524, 10.311], [10.05, 7.967, 9.597], [6.64, 1.864, 7.268], [7.368, 5.939, 6.199], [1.635, 4.526, 12.456], [1.052, 1.127, 12.184], [4.424, 8.48, 12.115], [10.136, 9.226, 12.205], [9.496, 8.738, 6.526], [3.752, 9.564, 5.871], [1.523, 3.654, 6.827], [4.092, 1.675, 12.105], [0.587, 2.145, 9.537], [4.635, 4.262, 10.347], [0.493, 5.216, 5.131], [6.668, 4.403, 12.014], [6.892, 3.44, 6.991], [0.098, 2.376, 12.638], [9.544, 8.254, 8.087], [1.056, 6.641, 5.756], [9.182, 6.811, 10.397], [9.889, 9.222, 10.607], [0.721, 0.964, 10.611], [3.296, 7.754, 7.735], [2.926, 1.389, 6.61], [8.011, 1.134, 6.871], [3.506, 4.793, 16.193], [4.0, 7.258, 13.086], [10.473, 7.84, 5.574], [5.292, 7.533, 5.838], [9.605, 1.288, 6.843], [10.063, 10.273, 6.461], [5.232, 0.541, 9.561], [0.107, 3.94, 6.123], [7.954, 8.522, 5.984], [10.096, 2.412, 5.734], [5.477, 5.24, 11.349], [3.245, 2.212, 19.262], [3.896, 9.704, 15.357], [1.896, 4.065, 21.75], [8.616, 0.564, 23.132], [7.175, 2.556, 18.382], [4.615, 7.57, 21.557], [3.369, 0.566, 23.142], [6.03, 2.316, 22.031], [8.652, 9.241, 19.386], [4.444, 1.011, 15.885], [4.272, 3.853, 19.483], [9.867, 4.068, 21.546], [2.708, 1.727, 16.18], [9.866, 0.567, 21.55], [4.665, 2.32, 23.508], [0.943, 6.086, 15.499], [4.615, 0.57, 21.554], [0.783, 5.816, 22.032], [3.152, 5.599, 19.06], [8.42, 7.138, 18.041], [8.674, 2.399, 19.679], [9.864, 7.568, 21.547], [1.896, 7.568, 21.752], [5.343, 3.556, 17.762], [9.914, 2.319, 23.506], [7.474, 9.317, 23.556], [7.473, 5.812, 23.561], [7.088, 6.727, 14.841], [6.03, 9.316, 22.034], [5.77, 2.312, 19.919], [0.672, 7.267, 17.78], [2.223, 2.317, 23.567], [10.075, 7.725, 19.42], [9.697, 0.585, 19.417], [0.803, 4.09, 17.691], [2.224, 9.317, 23.566], [0.56, 9.368, 19.943], [3.368, 7.566, 23.143], [7.145, 0.566, 21.74], [4.615, 4.074, 21.556], [1.895, 0.566, 21.753], [7.886, 0.7, 18.054], [0.782, 2.316, 22.035], [5.971, 9.768, 19.88], [7.012, 9.376, 18.239], [5.79, 5.536, 19.808], [9.914, 9.313, 23.506], [8.619, 7.563, 23.133], [10.013, 3.979, 19.461], [7.472, 2.314, 23.555], [4.273, 0.483, 19.5], [2.077, 5.792, 17.17], [0.782, 9.316, 22.035], [0.933, 2.249, 16.769], [7.146, 4.066, 21.741], [3.395, 9.206, 19.405], [0.573, 2.344, 19.955], [5.356, 2.702, 15.207], [7.142, 7.564, 21.748], [3.368, 4.066, 23.142], [9.914, 5.814, 23.503], [8.618, 4.064, 23.131], [0.256, 5.814, 19.959], [10.114, 2.159, 15.317], [4.665, 5.817, 23.518], [7.744, 2.678, 13.645], [2.222, 5.817, 23.562], [4.16, 7.411, 19.37], [6.01, 4.917, 14.542], [8.051, 4.586, 18.728], [4.667, 9.319, 23.512], [6.028, 5.814, 22.039], [5.212, 4.342, 16.128], [8.624, 8.353, 15.126], [9.72, 5.049, 12.335], [2.552, 1.562, 12.518], [7.755, 3.035, 16.526], [3.588, 7.431, 17.206], [0.9, 10.094, 12.726], [8.602, 5.765, 15.471], [0.229, 0.793, 17.756], [1.09, 6.078, 13.517], [8.929, 10.06, 12.864], [6.298, 8.505, 16.266], [6.973, 6.013, 18.4], [9.763, 7.035, 16.277], [5.986, 7.6, 18.672], [4.83, 7.246, 14.528], [7.738, 6.739, 12.892], [7.949, 9.694, 14.238], [5.196, 0.5, 17.635], [6.197, 3.488, 13.488], [4.562, 8.246, 15.989], [6.195, 5.789, 16.778], [8.376, 2.16, 15.193]]}, "run_times": ["melt and quench of 2 cells with the learned potential PET-MAD, 64 runs (167 atoms): 2,068 to 11,118 s each on 4 vCPUs (AMD EPYC, Intel Xeon).", "r²SCAN relaxation, 128 runs (167 atoms): 99 to 1,210 s each on 16 vCPUs (AMD EPYC, Intel Xeon).", "HSE06 single point, 4 runs (167 atoms): 429 to 736 s each on 16 vCPUs (AMD EPYC)."]}